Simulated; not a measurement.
{"formula": "Ba2Pd6ZnGa", "space_group": "C2/m", "property": "relaxed structure and formation energy", "method": {"name": "r²SCAN", "program": "dft", "known_error": "On alloys and other crystals with few anions or none in our tests, it missed measured formation enthalpies by 0.05 eV per atom and volumes by 1.5% on average. Its competing phases and elements may have used any of our builds. Put on one zero, their energies agreed within 0.13 meV per atom in nine of ten, but about one magnetic run in fifty ended in another state."}, "notes": ["A learned potential took the relaxation's first steps, and DFT finished it. No distortion of lower symmetry was looked for, except any that an order of spins or orbitals brings, so the crystal may be unstable against one.", "The hull is built from a list of measured and predicted phases of these elements, in the same method. Most of those were relaxed by a learned potential and then loosely by DFT, which in a few left the potential's cell as it was.", "In our tests the cohesive energies of 22 transition metals missed by 0.4 eV per atom on average, and a compound carries its elements' errors in proportion.", "The states at the Fermi level are averaged over about 0.1 eV.", "A label such as Pd1 counts that element's sites, in the structure's order.", "Our list of phases has no other structure of this formula, so none was compared."], "values": {"formation_energy_eV_per_atom": -0.596, "energy_above_hull_meV_per_atom": 67, "cohesive_energy_eV_per_atom": 3.89, "band_gap_eV": 0.0, "states_at_fermi_level_per_eV_per_atom": 0.3, "unenhanced_sommerfeld_coefficient_mJ_per_K2_per_mol_of_atoms": 0.71, "density_g_per_cm3": 8.05, "volume_Å3_per_atom": 21.64, "magnetic_order": "none", "dimensions_of_bonding": 3, "is_polar": false, "nearest_neighbours_Å": {"Pd–Ga": 2.5, "Pd–Zn": 2.55, "Ba–Pd": 3.23}, "neighbours": {"Ba": "11 Pd at 3.23 to 3.58 Å and 2 Zn at 3.63 Å", "Pd1": "1 Ga at 2.58 Å, 1 Zn at 2.60 Å, 4 Pd (2 at 2.71 and 2 at 2.72 Å) and 3 Ba (2 at 3.23 and 1 at 3.39 Å) [2 more Pd at 3.34 Å]", "Pd2": "1 Ga at 2.50 Å, 1 Zn at 2.55 Å, 4 Pd at 2.71 to 2.84 Å and 4 Ba at 3.29 to 3.58 Å", "Zn": "6 Pd (4 at 2.55 and 2 at 2.60 Å) and 4 Ba at 3.63 Å", "Ga": "6 Pd (4 at 2.50 and 2 at 2.58 Å)"}, "shortest_distances_of_other_pairs_Å": {"Ba–Ga": 3.68}, "lowest_mixture_of_other_formulas": [{"formula": "BaPd2", "space_group": "Fd-3m", "share_of_atoms": 0.5, "formation_energy_eV_per_atom": -0.648, "structure_is_from": "the Materials Project"}, {"formula": "PdZn", "space_group": "P4/mmm", "share_of_atoms": 0.2, "formation_energy_eV_per_atom": -0.596, "structure_is_from": "the Materials Project"}, {"formula": "BaPd3Ga2", "space_group": "Imma", "share_of_atoms": 0.2, "formation_energy_eV_per_atom": -0.776, "structure_is_from": "our own calculations"}, {"formula": "Pd2Ga", "space_group": "Pnma", "share_of_atoms": 0.1, "formation_energy_eV_per_atom": -0.645, "structure_is_from": "the Materials Project"}], "energy_above_that_mixture_meV_per_atom": 67}, "structure": {"cell": {"a": 12.353, "b": 5.623, "c": 8.379, "beta": 131.97}, "sites": [["Ba", "4i", 0.2539, 0, 0.8007], ["Pd", "4i", 0.2499, 0, 0.3927], ["Pd", "8j", 0.017, 0.2477, 0.2715], ["Zn", "2a", 0, 0, 0], ["Ga", "2d", 0, 0.5, 0.5]], "relaxed_in": "r²SCAN", "before_relaxation": {"source": "a calculated one from the Alexandria database", "space_group": "C2/m", "cell": {"a": 12.473, "b": 5.685, "c": 8.48, "beta": 131.91}, "sites": [["Ba", "4i", 0.2544, 0, 0.7995], ["Pd", "4i", 0.25, 0, 0.3952], ["Pd", "8j", 0.0162, 0.2477, 0.2712], ["Zn", "2a", 0, 0, 0], ["Ga", "2d", 0, 0.5, 0.5]]}}, "notes_on_the_results": {"notes": ["The formation energy is relative to bcc Ba, fcc Pd (ferromagnetic in r²SCAN, unlike the real metal; the moments lower that metal by about 10 meV per Pd atom), hcp Zn and α-Ga.", "No lower state came from starting with parallel spins."]}, "run_times": {"relaxation_and_ground_state": ["The learned potential PET-MAD, first guess at the structure, which DFT may not use (10 atoms): 12 s on 4 vCPUs (AMD EPYC).", "r²SCAN single point, 2 runs (10 atoms): 21 s (45 k-points, spin-polarised) and 24 s (180 k-points, light settings) on 4 vCPUs (Intel Xeon).", "r²SCAN single point, 3 runs (10 atoms): from 10 s to 32 s (both of those: 180 k-points, spin-polarised, light settings) on 16 vCPUs (Intel Xeon), summing to 61 s.", "r²SCAN relaxation (10 atoms, 180 k-points, 5 steps): 16 s on 16 vCPUs (Intel Xeon).", "r²SCAN single point with band energies (10 atoms, 245 k-points, bands at 300 k-points): 25 s on 16 vCPUs (Intel Xeon).", "Together these used 31 vCPU-minutes."]}}